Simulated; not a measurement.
{"formula": "SrIrSn2Ge", "space_group": "I4mm", "property": "Bader charges", "method": {"name": "r²SCAN, with Bader's analysis of the density", "program": "our DFT code", "known_error": "In our tests on over 100 crystals, our DFT code's and VASP's mean charges of an element differed by 0.01 e in the median, and by about 0.3 e at most, in perchlorates, where our DFT code's match a calculation with all the electrons."}, "notes": ["A Bader charge is not an oxidation state: in a salt it's usually smaller, and in an alloy it also counts how the atoms share the space.", "Our own script averages the atoms' charges, and gives any maximum of the density on a bond between two like atoms of a non-metal or metalloid to those atoms.", "Electrons between the atoms, as in an electride, count as an atom's unless the density has a maximum there.", "The values leave out spin–orbit coupling."], "structure": {"cell": {"a": 4.714, "c": 10.757}, "sites": [["Sr", "2a", 0, 0, 0], ["Ir", "2a", 0, 0, 0.3542], ["Sn", "4b", 0, 0.5, 0.2436], ["Ge", "2a", 0, 0, 0.5735]], "relaxed_in": "r²SCAN", "starting_structure": "a calculated one from the Open Quantum Materials Database"}, "values": {"mean_charges_e": {"Sr": 1.41, "Ir": -1.41, "Sn": 0.19, "Ge": -0.4}, "mean_basin_volumes_Å3": {"Sr": 19.5, "Ir": 27.5, "Sn": 24.3, "Ge": 23.9}}, "ground_state": {"method": "r²SCAN", "program": "our DFT code", "energy_above_hull_meV_per_atom": 9, "magnetic_order": "none"}, "run_times": {"this_property": ["Our DFT code, r²SCAN single point with Bader charges (5 atoms, 864 k-points): 25 s on 4 vCPUs (AMD EPYC)."]}}